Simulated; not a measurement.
{"formula": "La4N2S3", "space_group": "C2/m", "property": "Seebeck coefficient against doping and temperature", "of": {"carriers": "holes"}, "method": {"name": "Boltzmann equation at a constant relaxation time, on r²SCAN's bands with spin–orbit coupling and without rVV10", "program": "The DFT code and BoltzTraP2 26.3.1", "known_error": "In our only tests with gaps over 1 eV in r²SCAN, on three oxides and TiCoSb, whose gaps reach 2.2 eV, it fell short of all 14 measured coefficients, typically by a third. Our checks add no k-points between the lines that a note describes, so a value can occasionally be off by several times what they show, above all where many bands cross near an edge, as in a supercell."}, "notes": ["Each mass is that of one parabolic band with as many holes and the same conductivity or Seebeck coefficient.", "The values without an axis are for grains of all orientations side by side. In so low a symmetry the axes are the conductivity's principal ones, which are found anew at each doping and temperature.", "While one sign of carrier conducts, the coefficient depends on how the relaxation time changes with energy, and not on its length. The second set of values has scattering in proportion to the density of states, which in doped crystals missed measurements by more, nearly always falling short, and sometimes had the wrong sign.", "Doping only moves the Fermi level in the static crystal's bands, which is crude at 10²¹ per cm³. Phonon drag and polarons are left out, and whether the crystal can be so doped or so heated isn't calculated.", "The remaining notes are on the crystal's structure and ground state.", "The gap in r²SCAN+rVV10 is typically 20 to 30% too narrow, by our tests."], "caution": "The crystal's structure or ground state is in some doubt; see the notes after the results.", "values": {"net_doping_per_cm3": [1e+18, 1e+19, 1e+20, 1e+21], "seebeck_coefficient_microvolt_per_K": {"300 K": [600, 403, 216, 90], "600 K": [717, 519, 324, 155], "900 K": [772, 575, 378, 190]}, "seebeck_coefficient_with_scattering_by_density_of_states_microvolt_per_K": {"300 K": [530, 333, 151, 17], "600 K": [632, 435, 241, 75], "900 K": [694, 498, 302, 121]}, "seebeck_coefficient_by_axis_microvolt_per_K": {"best conducting": {"300 K": [594, 397, 209, 78], "600 K": [702, 504, 309, 142], "900 K": [760, 562, 365, 179]}, "second": {"300 K": [612, 415, 228, 102], "600 K": [735, 537, 342, 171], "900 K": [787, 590, 393, 202]}, "third": {"300 K": [608, 412, 235, 116], "600 K": [747, 549, 354, 167], "900 K": [787, 590, 392, 196]}}, "conductivity_over_relaxation_time_1e18_per_ohm_m_s": {"300 K": [0.017, 0.17, 1.6, 13], "600 K": [0.013, 0.13, 1.3, 11], "900 K": [0.011, 0.11, 1.0, 9.4]}, "conductivity_over_relaxation_time_by_axis_1e18_per_ohm_m_s": {"best conducting": {"300 K": [0.032, 0.32, 3.0, 21], "600 K": [0.023, 0.23, 2.2, 18], "900 K": [0.017, 0.17, 1.7, 14]}, "second": {"300 K": [0.016, 0.16, 1.5, 14], "600 K": [0.014, 0.14, 1.4, 13], "900 K": [0.012, 0.12, 1.2, 11]}, "third": {"300 K": [0.0033, 0.033, 0.31, 3.3], "600 K": [0.0032, 0.032, 0.31, 3.0], "900 K": [0.0028, 0.028, 0.28, 2.6]}}, "undoped_seebeck_coefficient_microvolt_per_K": {"900 K": -383}, "undoped_seebeck_coefficient_with_scattering_by_density_of_states_microvolt_per_K": {"900 K": -788}, "undoped_seebeck_coefficient_by_axis_microvolt_per_K": {"best conducting": {"900 K": -632}, "second": {"900 K": null}, "third": {"900 K": null}}, "undoped_conductivity_over_relaxation_time_1e18_per_ohm_m_s": {"900 K": 0.00039}, "undoped_conductivity_over_relaxation_time_by_axis_1e18_per_ohm_m_s": {"best conducting": {"900 K": 0.00069}, "second": {"900 K": 0.00028}, "third": {"900 K": 0.00018}}, "undoped_carriers_of_each_sign_per_cm3": {"900 K": 1.1e+16}, "fermi_level_below_the_valence_band_top_eV": {"300 K": [-0.11, -0.05, 0.01, 0.13], "600 K": [-0.3, -0.18, -0.05, 0.1], "900 K": [-0.51, -0.33, -0.15, 0.05]}, "conductivity_mass_in_electron_masses": {"300 K": [1.7, 1.7, 1.7, 2.2], "600 K": [2.1, 2.1, 2.2, 2.5], "900 K": [2.7, 2.7, 2.7, 3.0]}, "seebeck_mass_in_electron_masses": {"300 K": [2.3, 2.3, 2.4, 3.2], "600 K": [2.8, 2.8, 2.9, 3.2], "900 K": [2.9, 2.9, 2.9, 2.9]}, "highest_power_factor_over_relaxation_time_1e10_W_per_m_K2_s": {"300 K": 10, "600 K": 27, "900 K": 34}, "doping_at_that_power_factor_per_cm3": {"300 K": 1e+21, "600 K": 1e+21, "900 K": 1e+21}, "seebeck_coefficient_at_that_power_factor_microvolt_per_K": {"300 K": 90, "600 K": 155, "900 K": 190}, "with_a_coefficient_of_at_least_100_microvolt_per_K": {"highest_power_factor_over_relaxation_time_1e10_W_per_m_K2_s": {"300 K": 9.5}, "doping_at_that_power_factor_per_cm3": {"300 K": 7e+20}, "seebeck_coefficient_at_that_power_factor_microvolt_per_K": {"300 K": 101}}, "gap_of_these_bands_eV": 1.64}, "structure": {"cell": {"a": 13.697, "b": 4.08, "c": 10.652, "beta": 131.17}, "sites": [["La", "4i", 0.2555, 0, 0.3609], ["La", "4i", 0.4365, 0, 0.1384], ["N", "4i", 0.349, 0, 0.6434], ["S", "2a", 0, 0, 0], ["S", "4i", 0.1597, 0, 0.7729]], "relaxed_in": "r²SCAN+rVV10", "starting_structure": "a calculated one from the Open Quantum Materials Database"}, "ground_state": {"method": "r²SCAN+rVV10", "program": "dft", "energy_above_hull_meV_per_atom": 15, "magnetic_order": "none"}, "notes_on_the_results": {"notes": ["The bands have a gap of 1.64 eV, against a gap of 1.64 eV without spin–orbit coupling. r²SCAN puts empty f bands too low and filled ones too high, so these results would be unreliable if the narrow f bands of La lay near a band edge, which this calculation doesn't tell.", "Within 0.3 eV of their top, the valence bands have maxima at the zone-boundary point k = (1, 0, −0.5) (one valley), at a point near k = (0.02, 0.44, −0.46) (2 valleys, 0.16 eV lower) and at a point near k = (0, 0.5, 0.5) (2 valleys, 0.23 eV lower). Here k is in the reciprocal axes of the conventional cell. Valleys with a barrier of under 15 meV between them count as one. Where two bands cross, the interpolation can make the crossing look like a valley.", "The sums count the calculated bands' states within 1.2 eV of the band edges, with BoltzTraP2's limit on the Fermi function's argument (fd._FD_XMAX) set to 60. For the second set, our script finds the mean squared velocity at each energy in bins of 0.005 meV, on up to eight randomly shifted k-meshes.", "BoltzTraP2 interpolated the bands from 545 k-points that symmetry leaves distinct, and misses further points near the edges by about 1 meV. The crystal's lattice planes lie up to 8.0 Å apart, so each k-point near a band edge was put on a line of 12 across the zone, at right angles to those planes. As a check, the sums were repeated with lines of half as many, and with a Fourier series that is smoother from one line to the next, each time with other random shifts. That changes the given tables of Seebeck coefficients and conductivities by 4% or less, with a coefficient's size taken as at least 86 μV/K and at most 500. Any that it changes by over 5%, or doesn't give, is null, as is an axis's coefficient wherever its conductivity is. So is any mass or power factor that rests on one, or itself changes by over 10%, or whose best doping isn't settled.", "The undoped values hang on the gap, and the coefficient above all on the assumption that electrons and holes have the same relaxation time. At 900 K they hold only for a perfect crystal, since a real one's defects can outnumber so few carriers. At 300 and 600 K so few carriers cross the gap that they aren't given.", "The highest power factor is sought among the dopings of 10¹⁷ to 10²¹ per cm³ that give the coefficient the carriers' own sign, and leave the Fermi level within 0.5 eV of the gap. At 300, 600 and 900 K it is still rising at one of those limits. At 300 K its coefficient is under 100 μV/K in size, so the carriers' own conduction of heat would leave a poor thermoelectric.", "The remaining notes are on the crystal's structure and ground state.", "The crystal lies 15 meV per atom above another structure of this formula, one from the Materials Project in space group Pnnm."]}, "run_times": {"this_property": ["r²SCAN single point, 2 runs (9 atoms): 8 s (48 k-points) and 16 s (180 k-points) on 4 vCPUs (AMD EPYC).", "r²SCAN single point with band energies, 2 runs (9 atoms, 48 k-points): 12 s (bands at 23 k-points) and 22 s (bands at 90 k-points) on 4 vCPUs (AMD EPYC).", "r²SCAN+SOC single point with band energies, 3 runs (9 atoms, 48 k-points): from 9 s (bands at 15 k-points) to 22 s (bands at 154 k-points) on 16 vCPUs (AMD EPYC), summing to 46 s.", "r²SCAN+SOC single point with band energies, 2 runs (9 atoms, 48 k-points): 2.5 min (bands at 179 k-points) and 8.8 min (bands at 180 k-points) on 4 vCPUs (Intel Xeon).", "BoltzTraP2, band interpolation and Boltzmann transport, 3 runs (9 atoms, 8 bands): from 9 s (311 irreducible k-points) to 11 s (545 irreducible k-points) on 4 vCPUs (AMD EPYC), summing to 29 s.", "BoltzTraP2, band interpolation and search for valleys (9 atoms, 8 bands, 192 irreducible k-points): 2 s on 4 vCPUs (Intel Xeon).", "Together these used 64 vCPU-minutes."]}}